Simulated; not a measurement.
{"formula": "BaNiN", "space_group": "Pnma", "property": "Bader charges", "method": {"name": "r²SCAN, with Bader's analysis of the density", "program": "our DFT code", "known_error": "In our tests on over 100 crystals, our DFT code's and VASP's mean charges of an element differed by 0.01 e in the median, and by about 0.3 e at most, in perchlorates, where our DFT code's match a calculation with all the electrons."}, "notes": ["Sites are numbered by element in the order of the structure's list, and are given only where an element's atoms differ by 0.05 e or more.", "A Bader charge is not an oxidation state: in a salt it's usually smaller, and in an alloy it also counts how the atoms share the space.", "Our own script averages the atoms' charges, and gives any maximum of the density on a bond between two like atoms of a non-metal or metalloid to those atoms.", "Electrons between the atoms, as in an electride, count as an atom's unless the density has a maximum there.", "The remaining notes are on the crystal's structure and ground state.", "r²SCAN can give a metal moments that are too large, or that the real one lacks, and can choose the wrong order."], "caution": "The crystal's structure or ground state is in some doubt; see the notes after the results.", "values": {"mean_charges_e": {"Ba": 1.32, "Ni": 0.13, "N": -1.45}, "charges_of_unlike_sites_e": {"N1": -1.46, "N2": -1.44}, "mean_basin_volumes_Å3": {"Ba": 26.1, "Ni": 18.9, "N": 14.5}}, "structure": {"cell": {"a": 9.647, "b": 13.664, "c": 5.422}, "sites": [["Ba", "4c", 0.0053, 0.25, 0.0195], ["Ba", "8d", 0.1729, 0.0874, 0.4716], ["Ni", "4a", 0, 0, 0], ["Ni", "8d", 0.1444, 0.6624, 0.4387], ["N", "4c", 0.282, 0.25, 0.1512], ["N", "8d", 0.0721, 0.5769, 0.2252]], "relaxed_in": "r²SCAN", "starting_structure": "a measured one from the Crystallography Open Database"}, "ground_state": {"method": "r²SCAN", "program": "our DFT code", "energy_above_hull_meV_per_atom": 0, "magnetic_order": "antiferromagnetic"}, "notes_on_the_results": {"notes": ["The remaining notes are on the crystal's structure and ground state.", "Without a U, r²SCAN may turn an insulating nitride with moments into a metal: in our tests HSE06 opened a gap of over 0.3 eV in 12 of 40 such metals."]}, "run_times": {"this_property": ["Our DFT code, r²SCAN single point with Bader charges (72 atoms, 60 k-points, spin-polarised): 42 min on 16 vCPUs (AMD EPYC)."]}}